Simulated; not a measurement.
{"step": "BHOC(CH3)(CHC(CH3)(O))* → BOC(CH3)(CHC(CH3)(O))* + H*", "face": "Ru(0001)", "about": "Part of a network of reactions for the thermal atomic layer deposition of Ru on itself. The slab was cut from the crystal at rev-vdW-DF2's lattice (a = 2.711, c = 4.276 Å), and is 6.4 Å thick, with its lowest 50% of atoms held. In rev-vdW-DF2's tests of this slab with Cl, CO and an adatom, a finer k-mesh than the energies' moved an energy of adsorption by up to 0.01 eV (0.5%), a wider cell (where the site was the same) by 0.01 eV (0.6%), and more held layers by 0.07 eV (3.3%), where the percentages are of those energies' mean size.", "method": "Plane-wave PAW DFT in our DFT code. rev-vdW-DF2 made the structures and vibrations, from starts that learned potentials proposed, and r²SCAN+rVV10, optB88-vdW and RPBE are single points on those structures. optB88-vdW is close kin to rev-vdW-DF2, so their agreement shows little, and RPBE has no dispersion, so it binds large fragments too weakly. A star marks what is adsorbed. Each fragment is alone in its cell on a clean face, where a film that grows is crowded and rough. Energies are electronic, with no zero-point energy unless they say so. The slab is Ru64, with its lowest 32 atoms held, in a cell of 1.02 nm² by 25 Å, with a dipole correction. Its k-mesh is 2×2 shifted for structures and 3×3 shifted for energies, which are extrapolated from a Gaussian smearing of 0.2 eV. Each energy had a search for lower electronic states. rev-vdW-DF2's also tested for a magnet, and the other methods have spin only where it found one. Wavenumbers are with the slab held still, so by the reduced mass the stretch of a bond to one of its atoms is too low, by up to about half where that atom is much the lighter. Reactants and products are each at their lowest found, and apart, from runs that aren't among those timed here. Atoms count as bonded within 1.22 times the sum of their covalent radii plus 0.1 Å, and hollows of different stacking aren't told apart.", "search": "The learned potential PET-MAD began 18 scans and 40 guesses with the bonds half made, and refined the lowest, which it also tried at 24 other places. Another learned potential climbed from 32 copies of the lowest tops. DFT tried 2 of the lowest paths, and a lower one may exist. Moves between sites and conformers are taken to be faster than the step. One calculator jumped between all these structures, which is the likely cause of any warning on its trajectory's energy.", "known_errors": ["Against 15 barriers of small molecules on Ru, Rh, Ir and NiAl, derived from measurements (three are those of functionals that match molecular beams, one of them RPBE), the mean absolute error was 0.41 eV (46% of the mean size) in rev-vdW-DF2, 0.50 (55%) in r²SCAN+rVV10, 0.35 (39%) in optB88-vdW and 0.16 (18%) in RPBE. On average rev-vdW-DF2 put the 7 from the gas 0.56 eV (77%) too low, the 5 splittings on the surface 0.29 eV (31%) too low and the 3 recombinations 0.28 eV (22%) too high. In rev-vdW-DF2, 29 differences between them of over 0.2 eV (0.87 on average) were 58% off, and 86% had the right sign. So rev-vdW-DF2 missed our pass mark (0.2 eV and 25%, with differences under 50% off and 85% right in sign). RPBE met it. Trends between faces are barely tested. No measured case had a halogen, a precursor or a large ligand, or was on Mo or a silicide.", "A random 162 steps were searched again on PET-MAD alone, about three times as hard and from another seed. In rev-vdW-DF2 its top was over 0.1 eV lower (about 14% of a typical barrier) in 24, and that much higher in 11. Only 10 of the lower ones were converged saddles that lead to the products, and those were at most 0.5 eV lower.", "As a test of the program alone, VASP made r²SCAN+rVV10 single points on the same structures for 1099 steps of smaller fragments without spin. Its barriers differed from our DFT code's by a mean 0.004 eV (0.6% of their mean size), and by at most 0.03."], "outcome": "The top is a saddle that was converged on DFT's forces, with a negative curvature along its mode. DFT relaxations from its two sides gave the structures before and after it. Those could stop at 0.05 eV/Å, so either may be a shelf and no true minimum.", "top_above_the_reactants_eV": {"rev-vdW-DF2": 0.33, "r²SCAN+rVV10": 0.32, "optB88-vdW": 0.29, "RPBE": 0.38, "range": "0.09 eV, 27% of their mean size (0.04 eV without RPBE)"}, "reaction_energy_eV": {"rev-vdW-DF2": 0.05, "r²SCAN+rVV10": 0.05, "optB88-vdW": 0.02, "RPBE": 0.01, "range": "0.04 eV, of values near zero (0.03 eV without RPBE)", "signs": "too near zero to tell"}, "rates": {"about": "By transition-state theory, at kT/h over the highest in free energy of the top and the two sides, with no tunnelling, diffusion or count of equivalent paths. Where two fragments meet, a constant is per site, and is to be multiplied by both coverages. The adsorbate's atoms vibrate harmonically on a rigid slab, with imaginary modes and those under 50 cm⁻¹ raised to that, which understates the entropy of what is loosely bound.", "°C": [200, 300, 400], "forward": {"rev-vdW-DF2_zero_point_change_to_the_top_eV": -0.06, "rev-vdW-DF2_prefactor_over_the_top_at_300_°C_per_s": "1.0e+13", "log10_rate_constant_per_s": {"rev-vdW-DF2": [10.1, 10.6, 11.0], "r²SCAN+rVV10": [10.2, 10.7, 11.1], "optB88-vdW": [10.5, 11.0, 11.4], "RPBE": [9.6, 10.2, 10.7], "range": [0.9, 0.8, 0.7], "range_without_RPBE": [0.4, 0.4, 0.4]}}, "backward": {"rev-vdW-DF2_zero_point_change_to_the_top_eV": -0.02, "rev-vdW-DF2_prefactor_over_the_top_at_300_°C_per_s": "4.9e+12", "log10_rate_constant_per_s": {"rev-vdW-DF2": [9.8, 10.3, 10.7], "r²SCAN+rVV10": [9.9, 10.5, 10.8], "optB88-vdW": [10.0, 10.5, 10.9], "RPBE": [8.9, 9.6, 10.1], "range": [1.1, 0.9, 0.8], "range_without_RPBE": [0.2, 0.2, 0.2]}}}, "in_rev-vdW-DF2": {"apart": {"BHOC(CH3)(CHC(CH3)(O))*": "B to 3 Ru; H to 1 Ru; C to 1 Ru (×2); C to 2 Ru; O to 2 Ru", "BOC(CH3)(CHC(CH3)(O))*": "B to 3 Ru; C to 1 Ru (×2); O to 1 Ru", "H*": "H to 3 Ru"}, "along_the_path": {"before": {"eV_against_the_top_on_the_structures_mesh": -0.2, "parting_B1–H2_Å": 1.36, "bonded": "B to 3 Ru; H to 1 Ru; O to 1 Ru (×2); C to 1 Ru (×3)"}, "top": {"eV_against_the_top_on_the_structures_mesh": 0.0, "parting_B1–H2_Å": 2.06, "bonded": "B to 3 Ru; H to 1 Ru; O to 1 Ru (×2); C to 1 Ru (×3)"}, "after": {"eV_against_the_top_on_the_structures_mesh": -0.18, "parting_B1–H2_Å": 2.85, "bonded": "B to 3 Ru; H to 3 Ru; O to 1 Ru (×2); C to 1 Ru (×3)"}}, "at_the_top": {"bonds_to_the_slab_Å": {"B1–Ru(s)": [2.07, 2.1, 2.18], "H2–Ru(s)": [1.64], "O3–Ru(s)": [2.32], "C4–Ru(s)": [2.18], "C9–Ru(s)": [2.25], "C11–Ru(s)": [2.49], "O16–Ru(s)": [2.04]}, "own_bonds_Å": {"B1–O3": 1.39, "O3–C4": 1.53, "C4–C5": 1.51, "C4–C9": 1.5, "C9–C11": 1.42, "C11–C12": 1.51, "C11–O16": 1.33}, "bader_charge_e": -0.75, "bader_charges_e": {"B1": 0.8, "O3": -1.24, "C4": 0.19, "C5": 0.03, "C9": -0.12, "C11": 0.6, "C12": 0.01, "O16": -1.06}, "work_function_eV": {"clean": 5.3, "with_it": 4.61}, "d_band_centre_of_the_bonded_atoms_when_clean_eV": -1.46, "largest_move_of_a_slab_atom_Å": 0.15, "wavenumbers_cm-1": "328i 92 108 131 137 180 202 255 259 272 284 302 328 370 401 422 476 487 510 571 590 655 789 869 903 961 976 984 1041 1100 1146 1155 1283 1336 1350 1358 1388 1417 1421 1431 1847 2740 2900 2931 2989 3016 3026 3033", "structure_Å": "B1 0.00 0.00 1.38; H2 -0.45 1.98 1.73; O3 -0.83 -0.79 2.17; C4 -0.66 -2.31 2.08; C5 0.28 -2.74 3.17; H6 -0.11 -2.42 4.16; H7 1.28 -2.30 3.03; H8 0.38 -3.83 3.17; C9 -2.08 -2.80 2.19; H10 -2.77 -2.11 2.69; C11 -2.42 -4.18 2.25; C12 -3.72 -4.63 2.87; H13 -3.49 -5.08 3.85; H14 -4.44 -3.81 2.99; H15 -4.20 -5.45 2.28; O16 -1.53 -5.14 2.05; Ru(s) -1.51 -0.68 -0.04; Ru(s) 1.39 -0.70 0.02; Ru(s) -0.09 1.70 0.15; Ru(s) -0.07 -2.94 0.07; Ru(s) -2.80 -3.02 0.07; Ru(s) -1.41 -5.35 0.02"}}, "run_times": ["a search for a fragment's poses with the learned potential PET-MAD (80 atoms): 445 s on 16 vCPUs (AMD EPYC).", "a search for a step's saddles with the learned potential PET-MAD (80 atoms): 900 s on 16 vCPUs (AMD EPYC).", "rev-vdW-DF2 search for a saddle and its ends in our DFT code, with the learned potential PET-MAD choosing the steps (80 atoms): 499 s on 16 vCPUs (AMD EPYC).", "rev-vdW-DF2 relaxation of a slab in our DFT code (64 atoms): 29 s on 16 vCPUs (AMD EPYC).", "rev-vdW-DF2 single point on a slab in our DFT code, with a search for lower electronic states, 3 runs (64 to 80 atoms): 18 to 319 s each on 16 vCPUs (AMD EPYC).", "r²SCAN+rVV10 single point on a slab in our DFT code, with a search for lower electronic states, 2 runs (64 to 80 atoms): 115 to 231 s each on 16 vCPUs (AMD EPYC).", "optB88-vdW single point on a slab in our DFT code, with a search for lower electronic states, 2 runs (64 to 80 atoms): 35 to 362 s each on 16 vCPUs (AMD EPYC, Intel Xeon).", "RPBE single point on a slab in our DFT code, with a search for lower electronic states, 2 runs (64 to 80 atoms): 31 to 47 s each on 16 vCPUs (AMD EPYC).", "searches for saddles and their ends with a learned potential, and not DFT (80 atoms): 26 s on one shared H100.", "rev-vdW-DF2 force constants of an adsorbate by finite differences in our DFT code, 3 runs (80 atoms): 397 to 500 s each on 16 vCPUs (AMD EPYC)."]}